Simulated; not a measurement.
{"formula": "CaSnGeCl6", "space_group": "P4_2nm", "property": "orbital make-up of the electronic states", "method": {"name": "r²SCAN+rVV10, with Löwdin's projections of the states", "program": "our DFT code", "known_error": "In our tests on 61 crystals, our DFT code and VASP agreed within 0.05 eV on a centre and 1 point on a share nine times in ten, but another choice of orbitals often changes a share by 10 to 60% of itself, and typically moves a centre by 0.1 eV, or by 0.3 for an early metal's d and 0.7 for a metal's p."}, "notes": ["Our DFT code projects the states on free atoms' orbitals, made orthogonal by Löwdin's method, and our own script averages over energy, so counts and shares are approximate.", "A shell's centre is the mean energy of the middle 80% of its filled states, over all its element's atoms, and its marks are the means around their 10% and 90% points. Its count includes its share of the bonds, so a formally empty shell has one too.", "Energies are from the valence-band top, and states are counted down to −17 eV. A shell may have gaps between its marks, so its centre is a mean and needn't be a level. Weight in a distant band can pull a mark far out, and the centre too.", "The shares of the highest filled and the lowest empty state are means over any states that are degenerate with them. Those within 0.3 eV can differ, since a flatter band nearby can outweigh that state.", "The rest of the states lies in shells that aren't named, such as most elements' outer s, or in no orbital, as between the atoms. Most metals' empty p shells aren't projected on, so their neighbours' counts and shares take in part of that weight.", "The empty d shell of Ca is projected on for the shares, and not for the counts.", "The d shell of Ca is wide enough to take in part of the neighbours' states, so its weight in the filled states can be too high.", "These states are calculated without spin–orbit coupling, which would split Sn 5p.", "The remaining notes are on the crystal's structure and ground state.", "The gap of a halide in r²SCAN+rVV10 is typically 25 to 35% too narrow, by our tests."], "values": {"filled_shells": {"Sn 5s": {"electrons_per_atom": 2.0, "centre_eV": -4.77, "lower_mark_eV": -7.9, "upper_mark_eV": -0.5}, "Sn 5p": {"electrons_per_atom": 1.3, "centre_eV": null, "lower_mark_eV": null, "upper_mark_eV": -3.0}, "Ge 4s": {"electrons_per_atom": 2.0, "centre_eV": -6.2, "lower_mark_eV": -9.5, "upper_mark_eV": -0.9}, "Ge 4p": {"electrons_per_atom": 1.4, "centre_eV": null, "lower_mark_eV": null, "upper_mark_eV": -3.3}, "Cl 3p": {"electrons_per_atom": 5.5, "centre_eV": -2.99, "lower_mark_eV": -4.6, "upper_mark_eV": -1.7}}, "shares_within_0.3_eV_of_the_valence_band_top_percent": {"Cl 3p": 61, "Sn 5s": 23, "Ge 4s": 12, "Ca 3d": 1, "Ge 4p": 1, "the rest": 2}, "shares_within_0.3_eV_of_the_conduction_band_bottom_percent": {"Ge 4p": 39, "Sn 5p": 34, "Cl 3p": 10, "Ca 3d": 4, "the rest": 14}, "shares_of_the_highest_filled_state_percent": {"Cl 3p": 62, "Sn 5s": 21, "Ge 4s": 14, "Ge 4p": 1, "the rest": 1}, "shares_of_the_lowest_empty_state_percent": {"Ge 4p": 39, "Sn 5p": 33, "Cl 3p": 9, "Ca 3d": 5, "the rest": 15}}, "structure": {"cell": {"a": 6.416, "c": 12.395}, "sites": [["Ca", "2a", 0, 0, 0], ["Sn", "2a", 0, 0, 0.333], ["Ge", "2a", 0, 0, 0.6676], ["Cl", "4c", 0.1896, 0.1896, 0.8277], ["Cl", "4c", 0.2012, 0.2012, 0.5069], ["Cl", "4c", 0.2057, 0.2057, 0.162]], "relaxed_in": "r²SCAN+rVV10", "starting_structure": "a calculated one from the Alexandria database"}, "ground_state": {"method": "r²SCAN+rVV10", "program": "our DFT code", "energy_above_hull_meV_per_atom": 69, "magnetic_order": "none"}, "notes_on_the_results": {"notes": ["Part of Sn 5p lies far down, among the s bands, which pull its lower mark down to −15.3 eV, and can pull its centre too, which comes out at −5.59 eV, so neither is given as a value.", "Part of Ge 4p lies far down, among the s bands, which pull its lower mark down to −15.2 eV, and can pull its centre too, which comes out at −5.70 eV, so neither is given as a value."]}, "run_times": {"this_property": ["Our DFT code, r²SCAN+rVV10 single point with density of states, 2 runs (18 atoms, 48 k-points, 405-point k-mesh for the density of states): 62 to 70 s each on 16 vCPUs (Intel Xeon).", "Of these, the runs added for the analysis of the shells (methods run: r²SCAN+rVV10) used 17 vCPU-minutes.", "Of these, the runs added for the analysis of the band edges (methods run: r²SCAN+rVV10) used 19 vCPU-minutes.", "A calculation may also rest on runs that weren't added for it."]}}